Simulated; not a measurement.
{"formula": "V(SeO3)2", "space_group": "P2_1/c", "property": "phonon spectrum", "method": {"name": "harmonic phonons by finite displacements in r²SCAN+U", "program": "The DFT code for the forces and phonopy 4.13 for the interpolation, with our own scripts for the force constants and sums", "known_error": "In our tests of r²SCAN on magnetic insulators, mostly with a U, the highest optical frequency at Γ, without any longitudinal shift, was typically 1% from the measured one and at worst 35% (17 crystals), and the entropy, which lacks the spins' part, up to 22% too low (4)."}, "notes": ["The force constants are from frozen waves at 8 distinct wavevectors, on a superlattice that is at least 10 Å across.", "The LO–TO splitting is from Born charges and ε∞ found by perturbation theory with PBEsol+U, on the crystal as relaxed in PBEsol+U, with a U of 2.4 eV on V, so the longitudinal modes and the highest frequency are less sure than the rest.", "The sums over the modes are given whether or not the crystal survives to each temperature, and leave out anharmonicity, thermal expansion and the spins' part.", "An instability between the calculated wavevectors could be missed, as could a weak one to a uniform strain.", "The Debye temperature is that of a Debye spectrum with the same mean frequency, and can lie far from the usual one, which rests on the sound waves.", "Wavevectors q are in the reciprocal axes of the conventional cell.", "The remaining notes are on the crystal's structure and ground state.", "r²SCAN+U can choose the wrong magnetic order, or give one to a crystal that really has none.", "A U can give moments to a compound with one d electron that really has none, as it does the metal SrVO₃, and VO₂, whose ions really pair."], "caution": "Some of these results are doubtful; see the notes after them.", "structure": {"cell": {"a": 5.179, "b": 6.961, "c": 9.036, "beta": 123.98}, "sites": [["V", "2a", 0, 0, 0], ["Se", "4e", 0.3104, 0.1726, 0.7983], ["O", "4e", 0.1982, 0.0943, 0.2426], ["O", "4e", 0.28, 0.1611, 0.9781], ["O", "4e", 0.2939, 0.7049, 0.5868]], "relaxed_in": "r²SCAN+U (U = 1 eV on V)", "starting_structure": "a guess, made by putting other elements into another crystal's structure, and relaxing or resizing it with learned potentials"}, "values": {"has_imaginary_modes": false, "highest_frequency_cm-1": 853, "optical_frequencies_at_gamma_cm-1": [69, 72, 106, 117, 117, 123, 140, 143, 153, 159, 177, 192, 197, 206, 222, 225, 241, 256, 259, 261, 275, 283, 296, 329, 335, 341, 370, 421, 436, 442, 458, 465, 471, 485, 493, 540, 556, 582, 586, 605, 616, 620, 632, 670, 673, 684, 809, 823, 826, 834, 853], "frequencies_at_zone_boundary_cm-1": {"q = (0, 1/2, 1/2)": [34, 34, 54, 54, 86, 86, 97, 97, 127, 127, 149, 149, 184, 184, 191, 191, 214, 214, 241, 241, 268, 268, 269, 269, 280, 280, 329, 329, 355, 355, 436, 436, 461, 461, 463, 463, 485, 485, 537, 537, 602, 602, 616, 616, 627, 627, 670, 670, 786, 786, 830, 830, 846, 846], "q = (1/2, 1/2, 0)": [38, 38, 86, 86, 101, 101, 115, 115, 128, 128, 155, 155, 179, 179, 207, 207, 238, 238, 247, 247, 259, 259, 284, 284, 305, 305, 310, 310, 358, 358, 428, 428, 461, 461, 473, 473, 499, 499, 560, 560, 566, 566, 650, 650, 657, 657, 668, 668, 798, 798, 821, 821, 839, 839], "q = (0, 1/2, 0)": [44, 44, 58, 58, 96, 96, 99, 99, 128, 128, 143, 143, 186, 186, 190, 190, 226, 226, 227, 227, 261, 261, 281, 281, 284, 284, 331, 331, 364, 364, 435, 435, 453, 453, 477, 477, 498, 498, 558, 558, 595, 595, 610, 610, 625, 625, 675, 675, 792, 792, 824, 824, 847, 847], "q = (1/2, 0, 0)": [46, 54, 73, 76, 93, 99, 104, 112, 119, 142, 153, 166, 170, 183, 214, 217, 226, 228, 252, 260, 263, 263, 264, 275, 298, 299, 304, 337, 365, 386, 406, 441, 457, 461, 465, 480, 489, 493, 532, 537, 582, 588, 641, 653, 656, 656, 667, 682, 807, 811, 819, 827, 829, 838], "q = (0, 0, 1/2)": [54, 54, 63, 63, 82, 82, 106, 106, 136, 136, 152, 152, 161, 161, 199, 199, 218, 218, 231, 231, 270, 270, 275, 275, 287, 287, 336, 336, 371, 371, 428, 428, 457, 457, 468, 468, 502, 502, 566, 566, 584, 584, 613, 613, 626, 626, 678, 678, 792, 792, 826, 826, 846, 846], "q = (1/2, 0, 1/2)": [57, 57, 81, 81, 91, 91, 111, 111, 127, 127, 164, 164, 173, 173, 215, 215, 230, 230, 251, 251, 264, 264, 285, 285, 301, 301, 316, 316, 356, 356, 429, 429, 464, 464, 474, 474, 491, 491, 552, 552, 576, 576, 645, 645, 654, 654, 673, 673, 815, 815, 817, 817, 835, 835], "q = (1/2, 1/2, 1/2)": [59, 59, 77, 77, 81, 81, 115, 115, 124, 124, 173, 173, 181, 181, 214, 214, 233, 233, 235, 235, 258, 258, 288, 288, 295, 295, 311, 311, 372, 372, 432, 432, 465, 465, 474, 474, 484, 484, 546, 546, 577, 577, 655, 655, 660, 660, 662, 662, 804, 804, 825, 825, 834, 834]}, "dispersion_cm-1": {"(ζ, 0, 0)": {"ζ = 0": [0, 0, 0, 69, 72, 106, 117, 117, 126, 140, 143, 153, 160, 177, 192, 197, 206, 222, 225, 241, 256, 261, 275, 283, 293, 329, 335, 341, 370, 387, 421, 436, 442, 458, 465, 471, 485, 533, 540, 556, 582, 588, 616, 620, 632, 650, 673, 684, 788, 809, 823, 826, 834, 853], "ζ = 1/4*": [53, 59, 69, 80, 84, 86, 115, 122, 126, 128, 141, 153, 170, 197, 199, 205, 213, 227, 237, 241, 263, 266, 279, 288, 291, 302, 326, 341, 363, 374, 426, 433, 450, 456, 463, 470, 490, 512, 546, 550, 579, 583, 629, 639, 645, 654, 666, 683, 799, 801, 817, 831, 833, 847], "ζ = 1/2": [46, 54, 73, 76, 93, 99, 104, 112, 119, 142, 153, 166, 170, 183, 214, 217, 226, 228, 252, 260, 263, 263, 264, 275, 298, 299, 304, 337, 365, 386, 406, 441, 457, 461, 465, 480, 489, 493, 532, 537, 582, 588, 641, 653, 656, 656, 667, 682, 807, 811, 819, 827, 829, 838]}, "(0, ζ, 0)": {"ζ = 0": [0, 0, 0, 69, 73, 106, 117, 123, 126, 140, 143, 153, 159, 181, 192, 197, 206, 224, 225, 241, 259, 260, 274, 283, 290, 296, 329, 335, 355, 370, 421, 436, 442, 465, 471, 482, 493, 527, 540, 556, 586, 596, 605, 616, 620, 632, 670, 684, 772, 809, 823, 826, 834, 853], "ζ = 1/4*": [23, 34, 43, 64, 77, 96, 118, 118, 122, 136, 142, 145, 174, 184, 193, 194, 208, 222, 230, 248, 249, 267, 270, 280, 287, 295, 323, 341, 354, 371, 426, 437, 445, 461, 474, 480, 492, 513, 552, 557, 590, 596, 606, 614, 622, 630, 671, 681, 778, 804, 824, 825, 838, 852], "ζ = 1/2": [44, 44, 58, 58, 96, 96, 99, 99, 128, 128, 143, 143, 186, 186, 190, 190, 226, 226, 227, 227, 261, 261, 281, 281, 284, 284, 331, 331, 364, 364, 435, 435, 453, 453, 477, 477, 498, 498, 558, 558, 595, 595, 610, 610, 625, 625, 675, 675, 792, 792, 824, 824, 847, 847]}, "(0, 0, ζ)": {"ζ = 0": [0, 0, 0, 69, 72, 106, 117, 117, 125, 140, 143, 153, 164, 177, 192, 197, 208, 222, 226, 241, 256, 261, 275, 279, 283, 321, 335, 341, 360, 370, 421, 436, 442, 458, 471, 481, 485, 527, 540, 556, 582, 602, 614, 616, 620, 632, 673, 684, 770, 809, 824, 826, 834, 853], "ζ = 1/4*": [30, 40, 40, 68, 71, 100, 112, 115, 130, 138, 146, 153, 156, 173, 194, 204, 209, 224, 224, 242, 250, 271, 277, 278, 283, 306, 338, 338, 363, 373, 423, 434, 448, 461, 466, 477, 491, 516, 552, 562, 580, 598, 612, 615, 621, 630, 675, 682, 777, 804, 824, 826, 838, 851], "ζ = 1/2": [54, 54, 63, 63, 82, 82, 106, 106, 136, 136, 152, 152, 161, 161, 199, 199, 218, 218, 231, 231, 270, 270, 275, 275, 287, 287, 336, 336, 371, 371, 428, 428, 457, 457, 468, 468, 502, 502, 566, 566, 584, 584, 613, 613, 626, 626, 678, 678, 792, 792, 826, 826, 846, 846]}}, "density_of_states": {"bin_width_cm-1": 50, "percent_of_modes": [2, 9, 9, 7, 9, 11, 5, 4, 4, 10, 3, 6, 5, 6, 0, 2, 9, 0]}, "mean_frequency_cm-1": 384, "mean_frequency_by_element_cm-1": {"V": 311, "Se": 242, "O": 444}, "debye_temperature_of_the_mean_frequency_K": 737, "widest_gap_cm-1": 80, "branch_groups": [{"branches": 30, "range_cm-1": [0, 393], "kinetic_energy_percent": {"O": 54, "Se": 31, "V": 15}}, {"branches": 18, "range_cm-1": [406, 684], "kinetic_energy_percent": {"O": 81, "Se": 12}}, {"branches": 6, "range_cm-1": [764, 853], "kinetic_energy_percent": {"O": 91}}], "zero_point_energy_meV_per_atom": 71.5, "vibrational_free_energy_meV_per_atom": {"50 K": 71, "100 K": 69, "200 K": 59, "298 K": 42, "600 K": -44, "1000 K": -214}, "vibrational_entropy_J_per_K_mol_atoms": {"50 K": 1.9, "100 K": 5.6, "200 K": 13.3, "298 K": 19.8, "600 K": 34.4, "1000 K": 46.4}, "isochoric_heat_capacity_J_per_K_mol_atoms": {"50 K": 3.4, "100 K": 7.9, "200 K": 14.4, "298 K": 18.3, "600 K": 22.8, "1000 K": 24.1}, "isochoric_specific_heat_at_298_K_J_per_g_K": 0.541, "mean_on_site_force_constant_N_per_m": {"V": 368, "Se": 495, "O": 236}, "rms_displacement_along_one_axis_at_298_K_Å": null, "rms_displacement_along_one_axis_at_0_K_Å": null, "rms_displacement_by_axis_at_298_K_Å": null}, "ground_state": {"method": "r²SCAN+U", "program": "dft", "energy_above_hull_meV_per_atom": 0, "magnetic_order": "ferromagnetic"}, "notes_on_the_results": {"notes": ["No mode is imaginary at the wavevectors that were calculated. Between them the interpolation dips to 8i cm⁻¹ in a few modes, which is probably its own error. Calculated directly at q = (1/8, 0, −1/4), where it gave 7i, the lowest mode is 24 cm⁻¹.", "The optical frequencies at Γ are without the shift of the longitudinal modes, which takes none above the highest.", "The zone's boundary is listed only where a wave doubles the cell. The softest mode there has 46% of its kinetic energy on Se, 31% on O and 23% on V. V moves furthest.", "The displacements are unsettled and may be far off, and the sums at 50 to 200 K are less sure than the rest, since they rest on the longest waves, which the interpolation makes too soft.", "The forces are those of its calculated ferromagnetic order at 0 K.", "The dispersion's lines are in the reciprocal axes of the conventional cell, and run from Γ up to the wave that doubles the primitive cell. A point with * is interpolated, which is least sure for the lowest branches, and can make a real mode imaginary. At ζ = 0 the longitudinal modes have their shift for that direction. Here the interpolation may well make the lowest modes too soft.", "The remaining notes are on the crystal's structure and ground state.", "The gap depends on the magnetic order: on the k-points of the final runs in r²SCAN+U, an order with opposed spins at +1.0 meV per V has a gap about 0.4 eV wider than the given order's."]}, "run_times": {"this_property": ["r²SCAN+U single point, 133 runs (spin-polarised): from 43 s (18 atoms, 192 k-points) to 4.6 min (36 atoms, 96 k-points) on 16 vCPUs, summing to 4.2 h.", "r²SCAN+U single point, 14 runs (144 atoms, 24 k-points, spin-polarised): 4.5 to 10 min each on 32 vCPUs, summing to 86 min.", "PBEsol+U single point, 4 runs (18 atoms, spin-polarised): from 5 s (24 k-points, light settings) to 8 s (36 k-points) on 4 vCPUs (AMD EPYC), summing to 26 s.", "PBEsol+U single point, 2 runs (18 atoms, spin-polarised): 13 s (144 k-points) and 14 s (192 k-points) on 16 vCPUs (AMD EPYC).", "PBEsol+U search for the lowest filling of the orbitals, 2 runs (18 atoms, 12 k-points, spin-polarised, light settings): 4 to 42 s each on 4 vCPUs (AMD EPYC).", "PBEsol+U relaxation (18 atoms, 72 k-points, spin-polarised, 8 steps): 26 s on 16 vCPUs (AMD EPYC).", "PBEsol+U single point with band energies, 3 runs (18 atoms, 144 k-points, spin-polarised): from 13 s (bands at 17 k-points) to 19 s (bands at 173 k-points) on 16 vCPUs (AMD EPYC), summing to 50 s.", "PBEsol+U DFPT permittivity and Born charges with their ground state (18 atoms, 90 k-points, further k-points of its own for the field's response, spin-polarised): 70 s on 16 vCPUs (AMD EPYC).", "phonopy, phonon spectrum and thermal properties from given force constants (18 atoms): 13 s on 4 vCPUs (Intel Xeon).", "phonopy, phonon density of states from given force constants (18 atoms): 4 s on 4 vCPUs (Intel Xeon).", "phonopy, phonon dispersion from given force constants (18 atoms): 2 s on 4 vCPUs (Intel Xeon).", "Together these used 114 vCPU-hours."]}}